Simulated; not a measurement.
{"formula": "MoGa3", "space_group": "C2/m", "property": "optical response and colour of a metal", "method": {"name": "r²SCAN", "program": "dft", "known_error": "In our tests on 21 metals, its reflectance near 633 nm missed the measured one by 4 percentage points in the median, but by 19 to 28 in copper, TiN and AuAl₂, and in an earlier test by 38 in VN."}, "notes": ["The spectrum is that of independent particles, without local fields or spin–orbit coupling. The free electrons' damping isn't calculated, but taken as 0.1 eV. The transitions between bands are smeared by 0.1 eV, and their lifetimes, which would smooth peaks and dips, are left out.", "A reflectance is a flat surface's at normal incidence, and the colour is that of its mirror reflection in daylight. They and ε are means over polarisations. The film is free-standing and has that mean ε, and the sunlight is AM1.5G. The sphere is far smaller than the wavelength, and a value for a range is a mean over photon energy."], "caution": "The crystal's structure or ground state is in some doubt; see the notes after the results.", "structure": {"cell": {"a": 16.3, "b": 3.586, "c": 8.44, "beta": 100.87}, "sites": [["Mo", "4i", 0.0733, 0, 0.1835], ["Mo", "4i", 0.3038, 0, 0.2697], ["Ga", "4i", 0.067, 0, 0.6979], ["Ga", "4i", 0.1884, 0, 0.4826], ["Ga", "4i", 0.1893, 0, 0.9752], ["Ga", "4i", 0.3129, 0, 0.7753], ["Ga", "4i", 0.4335, 0, 0.5658], ["Ga", "4i", 0.4387, 0, 0.0766]], "relaxed_in": "r²SCAN", "starting_structure": "a guess, made by putting other elements into another crystal's structure, and relaxing or resizing it with learned potentials"}, "values": {"unscreened_plasma_energy_of_free_electrons_eV": null, "polarisation_of_plasmon_and_onset": "none, as they are those of the mean ε", "lowest_plasmon_eV": null, "interband_onset_eV": null, "reflectance_percent": {"450 nm": 53, "550 nm": 52, "633 nm": 52, "650 nm": 52}, "permittivity_at_633_nm": {"ε1": 23, "ε2": 21}, "interband_ε2": {"0.5 eV": 10, "0.75 eV": 10, "1 eV": 13, "1.25 eV": 16, "1.5 eV": 17, "2 eV": 21, "3 eV": 28, "5 eV": 19}, "colour_CIELAB": {"L*": 77, "a*": 0, "b*": -1, "C*": 1}, "sunlight_absorbed_by_an_opaque_piece_percent": 48, "daylight_through_a_10_nm_film_percent": 17, "width_of_hyperbolic_range_eV": 0.0, "absorption_of_a_small_sphere_in_water_um2_per_um3": {"400 to 700 nm": 5.6, "700 to 1350 nm": 1.8}, "mean_interband_ε2_from_800_to_2500_nm": 13}, "ground_state": {"method": "r²SCAN", "program": "dft", "energy_above_hull_meV_per_atom": 38, "magnetic_order": "none"}, "notes_on_the_results": {"notes": ["In this method it is a semimetal, whose few free carriers depend on how the Fermi level is smeared. Their plasma energy comes out about 0.6 eV (0.7 at 47° from c, 0.5 along b and 0.5 at 36° from a), which is too rough to count as a value, and the plasmon gets none either.", "Up to 8 eV, the mean ε₂ of the transitions between bands has a local peak of 30 at 3.5 eV. It is already over 1 at 0.3 eV, the lowest energy that is looked at, so no onset is given.", "At 633 nm, depending on the polarisation, the reflectance runs from 50 to 54%, a contrast of 4 points.", "The absorption of a small sphere of it in water has no strong, clear peak between 0.5 and 5 eV, but rises to 27 μm² per μm³ by 5 eV. The sphere's plasmon needs ε₁ near −3.5 and a small ε₂.", "From 3.66 eV to 5.06 eV, ε₁ is negative for one polarisation and positive for another. But to count as hyperbolic it has to be larger in size than ε₂ in both, and no such range is 0.05 eV wide. Within that stretch it comes nearest at 4.12 eV, where ε is −3.9 + 25i along b and 3.2 + 21i perpendicular to the ab plane.", "The remaining notes are on the crystal's structure and ground state.", "The ground state's bands, in r²SCAN, touch or overlap only slightly, and that functional can close a real gap."]}, "run_times": {"this_property": ["r²SCAN single point with independent-particle optics (16 atoms, 240 k-points, 201 bands, k·p interpolation between the k-points): 65 s on 16 vCPUs (Intel Xeon)."]}}